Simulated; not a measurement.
{"material": "amorphous SiO₂/largely crystalline HfO₂ with an oxide layer of 75% Ta and 25% Nb", "family": "dipole layers between amorphous silica and largely crystalline hafnia", "design": {"dopant": "Ta", "codopant": "Nb", "share": 25}, "added_cations_1e14_per_cm2": {"Nb": 1.81, "Ta": 5.44}, "method": "Learned potentials made this structure. NEP89 quenched the two films, and PET-MAD relaxed them, and then, with every mass set to 25 u, melted the middle of the stack at 5000 K, held it at 3200 K for 4.5 ps, cooled it to 1400 K in 9 ps and then to 100 K, and relaxed it. r²SCAN at 500 eV (PAW, Γ point, dipole correction) then relaxed it for up to 12 steps, towards 0.12 eV/Å. Atoms tagged 0 stayed where the potentials put them, and those tagged 2 moved as one body. The undoped stacks' and crystalline oxides' values were calculated beforehand in the DFT code, with the same PAW files. A threshold shift is the vacuum step of a blank, which is the same stack with a layer of HfO₂, less this stack's.", "check_against_measurements": "This method missed its check: for six elements, differences between mean shifts were 0.32 V off, where 0.25 was allowed and predicting no change gives 0.44. That supports a large change's direction, and not its size. The other quantities are unchecked. No measured shift was compared for Nb.", "limits": "There is no silicon channel, gate metal or fixed charge, and the layer was put at the interface by hand. The potentials have no explicit long-range electrostatics. PET-MAD's energies favour large dipoles more than r²SCAN's do, so it probably exaggerates differences between layers. The slab's free faces can set its gap. The melt's height is fixed by an assumed volume for each oxide, which the added thickness mostly repeats.", "note": "This is one small glass. Its step scatters from glass to glass by 0.6 to 1.2 V, depending on the layer, so only the mean of many is a prediction. A state's shares are as the DFT code divides it among the atoms, and another division would give other shares.", "zero_of_the_shifts": "The blank only adds HfO₂ to HfO₂, which should shift nothing, yet its vacuum step lies 0.26 ± 0.05 V from that of the stack with no layer, for an unknown cause. So the zero of these shifts is unsure by about that much, and those from the blank were mostly more negative than the measured ones. This layer's mean shift is negative from the blank and positive from the stack with no layer, so the calculation doesn't show which way it moves a threshold.", "threshold_shift_of_all_cells_V": {"mean": -0.196, "standard_error": 0.076, "cells": 127, "mean_from_the_stack_with_no_layer": 0.067}, "r2SCAN": {"vacuum_step_hafnia_less_silica_eV": -1.632, "slab_gap_eV": 4.103, "highest_filled_state_shares": {"Si": 0.01, "O": 0.96, "Hf": 0.01, "Nb": 0.01, "Ta": 0.01}, "lowest_empty_state_shares": {"Si": 0.02, "O": 0.36, "Hf": 0.14, "Nb": 0.01, "Ta": 0.47}, "threshold_shift_V": -0.28, "largest_force_left_eV_per_angstrom": 0.072, "dopants": {"Nb": {"effective_coordination_number": 3.3, "oxygen_bond_angstrom": 1.853, "share_of_its_oxygens_on_Si": 0.43, "share_of_its_oxygens_on_Hf": 0.14}, "Ta": {"effective_coordination_number": 5.01, "oxygen_bond_angstrom": 1.942, "share_of_its_oxygens_on_Si": 0.29, "share_of_its_oxygens_on_Hf": 0.57}}, "Si_O_Si_bridges": 43, "oxygens_on_one_Si": 11, "O_O_bonds": 0}, "structure_from_the_learned_potentials": {"cell_angstrom": [10.5, 10.5, 30.0], "elements": "Si Si O O O O Si Si O Si Si Si O O Si O O O O O Si Si Si O Si Si O O Si Si O Si O O O O O Si Si O O O O O O O O O O O Si O Si O O O Si O O O Si O O O O O O O O Si Si O O O O O O O O Hf Hf O Hf Hf O O Hf O O Hf Hf O O O Hf O O O O O O O Hf O O Hf Hf Hf Hf O O Hf Hf O O O Hf Hf O O O O O O Hf O O Hf Hf O O O O Hf O O Hf O O O Hf O Hf O O O Nb O O Ta Ta O O O Nb Ta O O O O O Ta O O O Ta O O Ta O O O", "tags": "0101000101110111110101010110000011101111000110111011010110100001100110101222221122222221122112121212111111122221122122211121221212122111112211111111111111111111111111111111", "positions_angstrom": [[0.085, 1.847, 6.424], [0.934, 8.008, 9.378], [5.733, 1.923, 9.087], [1.307, 2.34, 11.44], [9.48, 2.924, 5.793], [9.494, 8.159, 6.364], [8.336, 3.964, 6.42], [1.46, 8.618, 12.306], [6.788, 7.422, 6.134], [2.886, 1.989, 11.164], [6.811, 1.746, 10.291], [7.147, 0.912, 15.01], [6.843, 3.628, 5.845], [4.73, 5.189, 11.486], [3.866, 9.472, 11.069], [3.776, 2.509, 12.446], [7.166, 4.506, 13.113], [9.404, 9.219, 13.218], [8.656, 5.58, 6.315], [8.615, 4.715, 15.022], [0.212, 9.227, 6.715], [0.391, 3.7, 11.373], [4.4, 2.756, 8.692], [9.568, 3.973, 12.344], [8.275, 7.118, 6.796], [8.8, 6.906, 9.832], [0.819, 8.739, 10.816], [4.267, 8.167, 5.353], [3.259, 9.254, 6.103], [3.869, 7.798, 8.471], [1.657, 8.867, 5.992], [5.261, 3.991, 6.106], [6.954, 8.722, 12.735], [8.241, 5.619, 10.718], [1.007, 7.245, 13.04], [4.216, 2.88, 5.481], [4.829, 10.018, 12.23], [6.391, 10.194, 12.357], [6.981, 4.329, 14.897], [3.468, 2.996, 9.987], [1.594, 2.156, 5.875], [10.28, 0.24, 6.228], [2.362, 7.375, 8.899], [4.493, 8.516, 9.866], [6.979, 2.568, 15.343], [8.092, 7.309, 8.416], [8.342, 1.822, 9.759], [3.082, 0.41, 10.703], [6.363, 2.856, 11.376], [3.715, 9.208, 7.673], [8.44, 5.14, 12.284], [8.618, 8.135, 10.862], [5.203, 6.975, 6.032], [8.705, 6.633, 13.071], [8.313, 3.641, 8.0], [0.464, 5.269, 14.54], [8.455, 8.199, 12.467], [0.012, 2.103, 8.026], [10.374, 6.763, 9.435], [4.516, 6.73, 7.472], [3.172, 1.799, 6.152], [5.078, 5.465, 5.406], [3.427, 1.845, 7.763], [1.363, 4.887, 11.937], [10.212, 3.696, 9.905], [3.462, 0.288, 5.596], [4.916, 3.97, 7.718], [6.732, 0.822, 13.46], [6.869, 0.255, 10.923], [9.313, 2.744, 8.894], [1.511, 5.721, 13.349], [0.502, 9.185, 8.334], [2.773, 0.812, 19.096], [4.313, 4.261, 22.834], [1.836, 2.506, 24.592], [4.645, 6.011, 24.646], [9.895, 2.504, 24.647], [1.836, 6.008, 24.593], [4.05, 5.64, 17.132], [9.511, 6.662, 15.383], [3.202, 9.508, 23.119], [7.085, 9.51, 24.591], [5.79, 7.757, 24.221], [0.538, 4.253, 24.222], [4.312, 0.759, 22.835], [1.785, 7.759, 22.634], [0.538, 7.755, 24.221], [5.823, 8.223, 18.417], [7.822, 7.618, 15.818], [0.541, 0.754, 24.222], [8.453, 9.507, 23.119], [0.353, 6.27, 20.296], [5.675, 6.134, 20.443], [9.565, 0.756, 22.834], [4.155, 2.38, 19.259], [7.035, 7.754, 22.634], [3.203, 7.597, 19.164], [1.836, 9.506, 24.592], [2.924, 9.512, 20.952], [7.087, 6.01, 24.594], [5.077, 2.404, 17.303], [2.858, 5.906, 20.981], [6.788, 4.256, 20.598], [0.0, 1.822, 14.452], [8.185, 2.554, 20.973], [1.689, 7.787, 20.517], [1.556, 4.165, 20.546], [3.201, 6.01, 23.12], [5.788, 0.757, 24.222], [4.644, 9.507, 24.646], [7.083, 2.506, 24.591], [4.112, 9.548, 19.222], [9.502, 9.408, 19.102], [9.896, 6.005, 24.644], [1.785, 4.258, 22.636], [3.008, 8.423, 11.941], [8.452, 2.504, 23.12], [8.452, 6.005, 23.119], [4.642, 2.511, 24.647], [0.754, 8.478, 18.335], [2.876, 2.517, 21.014], [1.184, 0.002, 16.004], [9.563, 4.253, 22.835], [8.065, 9.598, 17.704], [3.202, 2.51, 23.119], [7.035, 0.757, 22.635], [0.074, 4.207, 19.076], [5.787, 4.259, 24.223], [9.409, 2.528, 19.201], [7.032, 4.259, 22.636], [8.206, 5.848, 20.976], [1.785, 0.76, 22.634], [9.563, 7.756, 22.832], [6.85, 7.814, 20.452], [5.563, 4.119, 18.927], [5.65, 9.374, 20.758], [6.71, 0.8, 20.504], [5.256, 7.672, 15.58], [4.314, 7.759, 22.833], [9.895, 9.505, 24.646], [1.406, 0.727, 20.546], [7.495, 1.76, 18.746], [4.106, 5.781, 19.147], [8.185, 9.677, 20.737], [10.315, 0.748, 18.988], [9.053, 2.861, 17.05], [10.241, 3.346, 15.588], [8.627, 0.322, 15.228], [2.493, 7.387, 15.757], [1.744, 8.847, 16.728], [9.387, 5.798, 19.11], [5.568, 2.502, 20.82], [5.333, 4.667, 14.48], [6.196, 10.428, 15.902], [5.143, 3.897, 12.499], [10.4, 10.344, 14.562], [8.04, 4.346, 18.937], [9.765, 6.109, 17.29], [1.191, 3.451, 16.484], [6.702, 4.762, 16.494], [2.936, 4.126, 19.077], [6.667, 8.761, 16.738], [5.285, 0.646, 19.098], [3.035, 5.619, 13.862], [10.498, 8.436, 15.51], [6.722, 3.15, 17.491], [3.383, 9.449, 17.31], [1.276, 9.927, 13.246], [4.055, 6.3, 15.436], [0.366, 2.463, 20.765], [8.512, 7.546, 19.202], [0.396, 9.385, 20.714]]}, "structure_after_r2SCAN": {"cell_angstrom": [10.5, 10.5, 30.0], "elements": "Si Si O O O O Si Si O Si Si Si O O Si O O O O O Si Si Si O Si Si O O Si Si O Si O O O O O Si Si O O O O O O O O O O O Si O Si O O O Si O O O Si O O O O O O O O Si Si O O O O O O O O Hf Hf O Hf Hf O O Hf O O Hf Hf O O O Hf O O O O O O O Hf O O Hf Hf Hf Hf O O Hf Hf O O O Hf Hf O O O O O O Hf O O Hf Hf O O O O Hf O O Hf O O O Hf O Hf O O O Nb O O Ta Ta O O O Nb Ta O O O O O Ta O O O Ta O O Ta O O O", "tags": "0101000101110111110101010110000011101111000110111011010110100001100110101222221122222221122112121212111111122221122122211121221212122111112211111111111111111111111111111111", "positions_angstrom": [[0.085, 1.847, 6.424], [0.93, 7.982, 9.347], [5.733, 1.923, 9.087], [1.336, 2.205, 11.361], [9.48, 2.924, 5.793], [9.494, 8.159, 6.364], [8.336, 3.964, 6.42], [1.582, 8.452, 12.244], [6.788, 7.422, 6.134], [2.939, 1.912, 11.145], [6.818, 1.647, 10.259], [7.367, 0.698, 14.85], [6.843, 3.628, 5.845], [4.921, 5.076, 11.393], [3.971, 9.391, 11.043], [3.782, 2.445, 12.439], [7.286, 4.408, 13.026], [9.614, 9.042, 13.165], [8.656, 5.58, 6.315], [8.835, 4.506, 14.874], [0.212, 9.227, 6.715], [0.482, 3.596, 11.287], [4.4, 2.756, 8.692], [9.687, 3.874, 12.282], [8.275, 7.118, 6.796], [8.84, 6.834, 9.778], [0.847, 8.644, 10.816], [4.267, 8.167, 5.353], [3.259, 9.254, 6.103], [3.869, 7.798, 8.471], [1.657, 8.867, 5.992], [5.261, 3.991, 6.106], [7.103, 8.59, 12.686], [8.304, 5.528, 10.651], [1.194, 7.061, 12.988], [4.216, 2.88, 5.481], [4.936, 9.843, 12.248], [6.506, 10.032, 12.242], [7.197, 4.134, 14.779], [3.479, 2.966, 9.992], [1.594, 2.156, 5.875], [10.28, 0.24, 6.228], [2.362, 7.375, 8.899], [4.592, 8.474, 9.814], [7.192, 2.36, 15.174], [8.092, 7.309, 8.416], [8.357, 1.808, 9.763], [3.209, 0.338, 10.705], [6.391, 2.653, 11.442], [3.715, 9.208, 7.673], [8.556, 5.034, 12.197], [8.715, 8.047, 10.826], [5.203, 6.975, 6.032], [8.877, 6.499, 12.993], [8.313, 3.641, 8.0], [0.706, 5.032, 14.406], [8.608, 8.076, 12.428], [0.012, 2.103, 8.026], [10.403, 6.711, 9.346], [4.516, 6.73, 7.472], [3.172, 1.799, 6.152], [5.078, 5.465, 5.406], [3.427, 1.845, 7.763], [1.503, 4.762, 11.789], [10.256, 3.688, 9.854], [3.462, 0.288, 5.596], [4.916, 3.97, 7.718], [6.973, 0.65, 13.303], [6.859, 0.099, 10.768], [9.313, 2.744, 8.894], [1.725, 5.532, 13.215], [0.502, 9.185, 8.334], [3.016, 0.44, 18.888], [4.549, 3.883, 22.617], [2.073, 2.128, 24.375], [4.882, 5.633, 24.429], [10.132, 2.126, 24.43], [2.073, 5.63, 24.376], [4.266, 5.375, 16.968], [9.767, 6.437, 15.226], [3.439, 9.13, 22.902], [7.322, 9.132, 24.374], [6.027, 7.379, 24.004], [0.775, 3.875, 24.005], [4.549, 0.381, 22.618], [2.021, 7.381, 22.416], [0.774, 7.376, 24.003], [6.096, 7.893, 18.235], [8.062, 7.379, 15.654], [0.778, 0.376, 24.005], [8.69, 9.129, 22.902], [0.612, 5.914, 20.092], [5.934, 5.785, 20.254], [9.802, 0.377, 22.617], [4.398, 2.009, 19.032], [7.272, 7.376, 22.416], [3.484, 7.247, 18.991], [2.073, 9.128, 24.375], [3.163, 9.155, 20.747], [7.323, 5.632, 24.376], [5.318, 2.088, 17.107], [3.104, 5.527, 20.768], [7.032, 3.896, 20.391], [0.273, 1.612, 14.315], [8.433, 2.179, 20.755], [1.936, 7.437, 20.302], [1.801, 3.796, 20.328], [3.438, 5.632, 22.902], [6.024, 0.379, 24.004], [4.881, 9.129, 24.429], [7.319, 2.128, 24.374], [4.366, 9.188, 19.029], [9.754, 9.046, 18.928], [10.132, 5.627, 24.427], [2.022, 3.879, 22.419], [3.108, 8.271, 11.814], [8.688, 2.126, 22.903], [8.689, 5.627, 22.902], [4.879, 2.133, 24.43], [1.061, 8.143, 18.197], [3.114, 2.141, 20.798], [1.416, -0.227, 15.959], [9.799, 3.875, 22.618], [8.288, 9.313, 17.563], [3.439, 2.132, 22.902], [7.271, 0.378, 22.418], [0.304, 3.85, 18.886], [6.024, 3.88, 24.006], [9.659, 2.166, 18.974], [7.269, 3.881, 22.419], [8.471, 5.47, 20.765], [2.022, 0.382, 22.417], [9.8, 7.378, 22.615], [7.087, 7.472, 20.235], [5.788, 3.785, 18.745], [5.893, 9.024, 20.568], [6.957, 0.449, 20.283], [5.483, 7.407, 15.42], [4.55, 7.381, 22.615], [10.132, 9.127, 24.429], [1.646, 0.364, 20.337], [7.718, 1.454, 18.523], [4.346, 5.412, 18.977], [8.429, 9.322, 20.543], [10.555, 0.383, 18.784], [9.303, 2.579, 16.859], [10.493, 3.141, 15.427], [8.85, 0.158, 15.132], [2.69, 7.121, 15.555], [1.996, 8.573, 16.575], [9.63, 5.444, 18.928], [5.809, 2.136, 20.601], [5.509, 4.47, 14.434], [6.429, 10.187, 15.726], [5.196, 3.796, 12.466], [10.634, 10.164, 14.51], [8.271, 4.007, 18.736], [10.01, 5.803, 17.113], [1.425, 3.237, 16.343], [6.953, 4.519, 16.385], [3.172, 3.755, 18.864], [6.898, 8.507, 16.56], [5.54, 0.282, 18.876], [3.272, 5.366, 13.664], [10.718, 8.221, 15.433], [6.964, 2.848, 17.298], [3.679, 9.108, 17.104], [1.491, 9.75, 13.208], [4.282, 6.044, 15.281], [0.612, 2.098, 20.544], [8.767, 7.204, 19.017], [0.63, 9.022, 20.541]]}, "run_times": ["melt and quench of 2 cells with the learned potential PET-MAD, 64 runs (172 atoms): 3,466 to 6,627 s each on 4 vCPUs (AMD EPYC, Intel Xeon).", "r²SCAN relaxation, 128 runs (172 atoms): 137 to 808 s each on 16 vCPUs (AMD EPYC, Intel Xeon).", "HSE06 single point, 4 runs (172 atoms): 474 to 618 s each on 16 vCPUs (AMD EPYC)."]}